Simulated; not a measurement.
{"formula": "C20H20CoN6O10", "space_group": "P-1", "property": "refractive index and optical absorption", "method": {"name": "r²SCAN+rVV10 by independent particles, moved to HSE06's gap, without excitons, local fields, phonons or spin–orbit coupling", "program": "dft", "known_error": "We have no test on magnets, and in our tests on 54 other crystals with direct gaps over 1.2 eV, it missed the refractive index measured below the gap by 3% on average."}, "notes": ["The onsets share the error of HSE06's gap. In our tests on 44 magnetic insulators of 3d metals, HSE06 missed the measured gap, mostly an edge of absorption, by 0.7 eV on average, and was usually too wide.", "Coordinates of k are in the reciprocal axes of the conventional cell.", "The remaining notes are on the crystal's structure and ground state.", "Without a U, the gap in r²SCAN+rVV10 of a compound with moments on an open d shell can be several times too narrow.", "r²SCAN+rVV10 can choose the wrong magnetic order, or give one to a crystal that really has none."], "caution": "Some of these results are doubtful; see the notes after them.", "structure": {"cell": {"a": 5.573, "b": 7.725, "c": 12.499, "alpha": 78.4, "beta": 89.89, "gamma": 88.98}, "sites": [["Co", "1a", 0, 0, 0], ["C", "2i", 0.0594, 0.6195, 0.1254], ["C", "2i", 0.1756, 0.9978, 0.2297], ["C", "2i", 0.2167, 0.894, 0.43], ["C", "2i", 0.2853, 0.5083, 0.8882], ["C", "2i", 0.2986, 0.3365, 0.9426], ["C", "2i", 0.312, 0.8958, 0.3265], ["C", "2i", 0.3344, 0.8085, 0.5236], ["C", "2i", 0.3527, 0.2838, 0.591], ["C", "2i", 0.4491, 0.2769, 0.4891], ["C", "2i", 0.4743, 0.1967, 0.6836], ["O", "2i", 0.0055, 0.9137, 0.7508], ["O", "2i", 0.133, 0.4457, 0.4029], ["O", "2i", 0.248, 0.9864, 0.135], ["O", "2i", 0.2894, 0.9121, 0.9157], ["O", "2i", 0.389, 0.3372, 0.3024], ["N", "2i", 0.0579, 0.5333, 0.846], ["N", "2i", 0.0816, 0.2578, 0.9339], ["N", "2i", 0.3148, 0.3597, 0.3914], ["H", "2i", 0.0099, 0.3509, 0.1979], ["H", "2i", 0.0473, 0.9623, 0.434], ["H", "2i", 0.2422, 0.6368, 0.1484], ["H", "2i", 0.1856, 0.3549, 0.5965], ["H", "2i", 0.2058, 0.9051, 0.8465], ["H", "2i", 0.2637, 0.8093, 0.6043], ["H", "2i", 0.4132, 0.6126, 0.8763], ["H", "2i", 0.4475, 0.2648, 0.9866], ["H", "2i", 0.4416, 0.9725, 0.897], ["H", "2i", 0.402, 0.2012, 0.7635]], "relaxed_in": "r²SCAN+rVV10", "starting_structure": "a measured one from the Crystallography Open Database"}, "values": {"refractive_index_at_long_wavelengths": 1.75, "electronic_permittivity": 3.1, "refractive_index_at_589_nm": 1.83, "refractive_index_at_589_nm_by_polarisation": {"at 29° from b": 1.59, "at 43° from a": 1.83, "at 40° from c": 2.06}, "birefringence_at_long_wavelengths": 0.341, "birefringence_at_589_nm": 0.473, "abbe_number": null, "onset_of_direct_absorption_at_1_per_μm_eV": 2.49, "onset_above_band_gap_eV": 0.01, "onset_of_direct_absorption_at_10_per_μm_eV": 4.8, "direct_absorption_at_589_nm_per_μm": 0, "efficiency_of_an_ideal_solar_cell_0.5_μm_thick_by_direct_absorption_percent": 9.9}, "ground_state": {"method": "r²SCAN+rVV10", "program": "dft", "energy_above_hull_meV_per_atom": 295, "magnetic_order": "ferromagnetic", "kind_of_order_is_decided_in_this_method": false}, "notes_on_the_results": {"notes": ["Every transition is moved up by 1.71 eV, which makes the least direct gap 2.49 eV, as in HSE06. That is also its band gap, to within 0.02 eV.", "The transition across r²SCAN+rVV10's least direct gap, at a point near k = (0.39, 0.29, −0.35), is weak: its Kane energy 2|p|²/m is 0.06 eV, as a mean over polarisations. The first transition at that point whose mean Kane energy is 1 eV or more lies 2.33 eV higher.", "Some polarisation reaches 1 per μm at 2.49 eV, and each has done so by 4.43 eV. But they don't all reach it at once until 4.64 eV.", "Up to 9 eV, the mean ε₂, smoothed by 0.1 eV, has peaks of 0.89 at 2.6 eV, 2.8 at 5.1 eV, 1.9 at 6.2 eV and 4.7 at 7.3 eV.", "The mean index rises by 0.1234 from 656 to 486 nm, for an Abbe number of 6.7, which doesn't count, since the crystal absorbs at or near those wavelengths.", "The mean indices, the absorption, its onsets and the efficiency are from n and k averaged over the three principal polarisations, whose permittivities are the eigenvalues of the complex tensor. The electronic permittivity is the mean of those eigenvalues in the static limit, and so needn't be the mean index squared.", "Sunlight (AM1.5G) offers 6.4 mA/cm² above the band gap of 2.48 eV, of which a film 500 nm thick on a mirror, with no reflection at its front, absorbs 4.9. With only the radiative loss of a perfect absorber with that gap, a film's efficiency would be 9.9%. That is as uncertain as the absorption near the edge.", "The shift exceeds the gap that it corrects, so the strength of the absorption near the edge is uncertain. Where that absorption is strong, the index is uncertain too, even at long wavelengths. In a magnet one shift for all transitions is crude, and those within an ion's own shell, which colour many such crystals, are missing.", "The remaining notes are on the crystal's structure and ground state.", "Its volume ends 6% smaller than in the measured structure from which it began. The calculation leaves out thermal and zero-point expansion.", "The magnetic order is undecided, since the lowest states are too close to rank with confidence."]}, "run_times": {"this_property": ["HSE06 single point with band energies (57 atoms, 18 k-points, bands at 8 k-points, spin-polarised): 2.8 min on 32 vCPUs (Intel Xeon).", "r²SCAN+rVV10 single point with independent-particle optics (57 atoms, 96 k-points, 242 bands, k·p interpolation between the k-points, spin-polarised): 6.7 min on 16 vCPUs (Intel Xeon).", "r²SCAN+rVV10 single point with independent-particle optics (57 atoms, 96 k-points, 1 k-point for the optics, 73 empty bands, spin-polarised): 7.0 min on 16 vCPUs (Intel Xeon).", "Together these used 5.2 vCPU-hours."]}}